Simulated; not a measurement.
{"formula": "MgPt3B", "space_group": "R-3m", "property": "optical response and colour of a metal", "method": {"name": "r²SCAN", "program": "dft", "known_error": "In our tests on 21 metals, its reflectance near 633 nm missed the measured one by 4 percentage points in the median, but by 19 to 28 in copper, TiN and AuAl₂, and in an earlier test by 38 in VN."}, "notes": ["The spectrum is that of independent particles, without local fields or spin–orbit coupling. The free electrons' damping isn't calculated, but taken as 0.1 eV. The transitions between bands are smeared by 0.1 eV, and their lifetimes, which would smooth peaks and dips, are left out.", "A reflectance is a flat surface's at normal incidence, and the colour is that of its mirror reflection in daylight. They and ε are means over polarisations. The film is free-standing and has that mean ε, and the sunlight is AM1.5G. The sphere is far smaller than the wavelength, and a value for a range is a mean over photon energy.", "The lowest plasmon is taken as the first energy at which ε₁ rises through zero with an ε₂ under 2, or under 5 if that zero is sharp. The strongest peak of energy loss can lie far higher. Over 8 eV ε₁ often grazes zero, so the plasmon can be many eV wide, and another zero could have counted. Its energy hasn't been tested against measurement."], "values": {"unscreened_plasma_energy_of_free_electrons_eV": 4.43, "least_unscreened_plasma_energy_over_polarisations_eV": 3.47, "polarisation_of_plasmon_and_onset": "along c", "lowest_plasmon_eV": 16.59, "interband_onset_eV": null, "reflectance_percent": {"450 nm": 56, "550 nm": 54, "633 nm": 56, "650 nm": 57}, "permittivity_at_633_nm": {"ε1": -0.19, "ε2": 21}, "interband_ε2": {"0.5 eV": 53, "0.75 eV": 35, "1 eV": 24, "1.25 eV": 22, "1.5 eV": 22, "2 eV": 20, "3 eV": 13, "5 eV": 6.1}, "plasmonic_quality_−ε1/ε2_at_633_nm": 0.01, "colour_CIELAB": {"L*": 79, "a*": 1, "b*": -1, "C*": 1}, "sunlight_absorbed_by_an_opaque_piece_percent": 41, "daylight_through_a_10_nm_film_percent": 23, "width_of_hyperbolic_range_eV": 0.0, "absorption_of_a_small_sphere_in_water_um2_per_um3": {"400 to 700 nm": 15, "700 to 1350 nm": 4.9}, "mean_interband_ε2_from_800_to_2500_nm": 29}, "structure": {"cell": {"a": 5.577, "c": 16.302}, "sites": [["Mg", "6c", 0, 0, 0.1069], ["Pt", "18h", 0.1656, 0.8344, 0.4217], ["B", "6c", 0, 0, 0.331]], "relaxed_in": "r²SCAN", "starting_structure": "a calculated one from the Open Quantum Materials Database"}, "ground_state": {"method": "r²SCAN", "program": "dft", "energy_above_hull_meV_per_atom": 24, "magnetic_order": "none"}, "notes_on_the_results": {"notes": ["The free electrons' plasma energy is 4.43 eV (3.5 across c and 5.9 along c). The plasmon is given for light polarised along c, where the crystal conducts best. That polarisation's ε₁ first rises through zero at 4.44 eV, but with an ε₂ of 5.5 that is too damped to count as a plasmon. The lowest zero that is sharp, or has little loss, is the plasmon at 16.59 eV.", "For light polarised along c, the ε₂ of the transitions between bands is already over 1 at 0.3 eV, the lowest energy that is looked at, so no onset is given. A clear window, in which it stays under 1 just above the plasmon, is looked for only where the plasmon lies under 5 eV.", "At 633 nm, by axis, ε is 4.0 + 23i across c and −8.5 + 18i along c. Depending on the polarisation, it reflects 53% across c and 63% along c, a contrast of 10 points.", "The absorption of a small sphere of it in water has no strong, clear peak between 0.5 and 5 eV, but rises to 62 μm² per μm³ by 5 eV. The sphere's plasmon needs ε₁ near −3.5 and a small ε₂.", "From 0.93 eV to 2.54 eV, ε₁ is negative for one polarisation and positive for another, and that is the widest of several such stretches. But to count as hyperbolic it has to be larger in size than ε₂ in both, and no such range is 0.05 eV wide. Within that stretch it comes nearest at 1.20 eV, where ε is 11 + 22i across c and −25 + 24i along c."]}, "run_times": {"this_property": ["r²SCAN single point with independent-particle optics (10 atoms, 448 k-points, 144 bands, k·p interpolation between the k-points): 1.7 min on 4 vCPUs (AMD EPYC)."]}}